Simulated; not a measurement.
{"formula": "Y8CoZn2", "space_group": "C2/m", "property": "magnetic ordering temperature, exchange couplings and magnons", "method": {"name": "r²SCAN linear response, with a classical Monte Carlo", "program": "The DFT code and UppASD 6.0.2"}, "notes": ["The spins are turned slightly, with all the electrons free to relax, and the energy is mapped on E = −Σ J e·e over pairs of unit vectors, so a positive J favours parallel spins.", "The Curie–Weiss temperature is much rougher than an ordering temperature, and can have the wrong sign where couplings compete.", "A coupling's neighbours are the number of such pairs that an atom of its first site has, on average.", "An element's sites are numbered as they come in the structure.", "The remaining notes are on the crystal's structure and ground state.", "r²SCAN puts the magnetic metals Cr, Fe and Co too low in energy beside many of their compounds, so one that has been made can seem unstable, most of all where that element is among its competing phases.", "r²SCAN can give a metal moments that are too large, or that the real one lacks, and can choose the wrong order."], "caution": "Some of these results are doubtful; see the notes after them.", "values": {"neel_temperature_K": 169, "mean_field_temperature_K": 238, "curie_weiss_temperature_K": 153, "model_keeps_the_order": true, "magnon_bandwidth_meV": 123, "fastest_magnon_speed_km_per_s": 26, "mean_spins_with_what_they_induce_μB": {"Co": 1.52}, "chief_couplings": [{"pair": "Co–Co", "distance_Å": 5.16, "neighbours": 2, "spins": "parallel", "J_meV": 15.7}, {"pair": "Co–Co", "distance_Å": 6.76, "neighbours": 2, "spins": "parallel", "J_meV": 4.6}, {"pair": "Co–Co", "distance_Å": 8.5, "neighbours": 4, "spins": "parallel", "J_meV": 2.0}, {"pair": "Co–Co", "distance_Å": 9.21, "neighbours": 4, "spins": "opposed", "J_meV": -0.33}, {"pair": "Co–Co", "distance_Å": 9.68, "neighbours": 4, "spins": "opposed", "J_meV": -2.4}, {"pair": "Co–Co", "distance_Å": 11.75, "neighbours": 4, "spins": "opposed", "J_meV": 0.7}]}, "structure": {"cell": {"a": 17.688, "b": 5.159, "c": 6.756, "beta": 107.89}, "sites": [["Y", "4i", 0.0895, 0, 0.4408], ["Y", "4i", 0.1625, 0, 0.9721], ["Y", "4i", 0.3014, 0, 0.6825], ["Y", "4i", 0.4724, 0, 0.2082], ["Co", "2a", 0, 0, 0], ["Zn", "4i", 0.317, 0, 0.2771]], "relaxed_in": "r²SCAN", "starting_structure": "a calculated one from the Alexandria database"}, "ground_state": {"method": "r²SCAN", "program": "dft", "energy_above_hull_meV_per_atom": 36, "magnetic_order": "antiferromagnetic"}, "notes_on_the_results": {"notes": ["In this calculation it is a metal. The moment on Y1 (0.18 μB) counts as induced, and not as a spin. Induced moments are by Hirshfeld's partitioning.", "All of one atom's couplings add up to: Co +61.6 meV. In such a sum each counts as positive where it favours this order. The model fades them out between 12 and 24 Å, and each sum is of the faded ones, though the chief couplings are given whole. In the model, parallel spins lie 11 meV per spin above this order, with the structure held.", "In the model this order is stable against every small turn, so no spiral, canting or other order lies lower.", "The magnons are from linear spin-wave theory without anisotropy. The long waves' speed in the slowest direction couldn't be settled. The higher magnons would be broadened by the electrons' spin flips.", "The response is on a k-mesh of 168 points, with a smearing of 0.1 eV.", "A metal's distant couplings converge slowly. In our test on 142 metals of up to 16 atoms, by the force theorem, a k-mesh 1.5 times as fine, with the couplings faded out by 36 Å, changed the mean-field temperature by a median 1%. It changed those stiffnesses and magnon speeds that we would give as values by a median 3%, and one in ten by over 14%, and it reversed the order's stability against small turns in 9 of the metals."]}, "run_times": {"this_property": ["r²SCAN single point (22 atoms, 32 k-points, spin-polarised, light settings): 16 s on 16 vCPUs (AMD EPYC).", "r²SCAN single point with exchange couplings (22 atoms, 168 k-points, spin-polarised): 8.3 min on 60 vCPUs (Intel Xeon).", "UppASD, classical Heisenberg Monte Carlo temperature scan with the model's ground state and spin waves (2 spins and 192 couplings per cell, supercells of some thousands of spins): 2.5 min on 2 vCPUs (AMD EPYC).", "Together these used 8.5 vCPU-hours."]}}